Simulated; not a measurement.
{"formula": "Cs2RbAg3Sb2", "space_group": "R-3m", "property": "Mössbauer parameters", "of": {"nucleus": "121Sb"}, "method": {"name": "r²SCAN+rVV10", "program": "dft", "known_error": "In our tests its isomer shifts missed 16 measured ones by 0.5 mm/s on average, and its quadrupole couplings missed 83 measured ones of various elements, three of them Sb's, by 10% in the median."}, "notes": ["The parameters are for atoms at rest. Velocities are for the γ ray of 37.13 keV. The coupling is eQVzz, for the ground level's tabulated quadrupole moment Q of −543 mb (Stone, IAEA, INDC(NDS)-0833, 2021).", "The isomer shift is against InSb, from the density at the nucleus by a straight line that is fitted to the measured shifts of 16 sites. In our tests that line put InSb itself at +0.47 mm/s, and not at zero. How well it ranks similar crystals hasn't been tested.", "Spin–orbit coupling is left out, which can move the gradients at and beside Sb. In our tests it moved some heavy elements' by next to nothing, and Bi's in Bi₂Se₃ by over half.", "The remaining notes are on the crystal's structure and ground state.", "The gap in r²SCAN+rVV10 is typically 20 to 30% too narrow, by our tests."], "values": {"sites": {"Sb": {"isomer_shift_mm_per_s": 0.8, "quadrupole_coupling_mm_per_s": -2.13, "Vzz_1e21_V_per_m2": 4.86, "asymmetry": 0, "Vzz_axis": "along c"}}}, "structure": {"cell": {"a": 6.561, "c": 22.902}, "sites": [["Cs", "6c", 0, 0, 0.4143], ["Rb", "3a", 0, 0, 0], ["Ag", "9d", 0.5, 0, 0.5], ["Sb", "6c", 0, 0, 0.2509]], "relaxed_in": "r²SCAN+rVV10", "starting_structure": "a calculated one from the Open Quantum Materials Database"}, "ground_state": {"method": "r²SCAN+rVV10", "program": "dft", "energy_above_hull_meV_per_atom": 33, "magnetic_order": "none"}, "notes_on_the_results": {"notes": ["By Löwdin's projections, Sb's valence shell holds 1.64 s and 4.07 p electrons, of which the p orbital along the axis of Vzz holds 1.32 electrons, and the two across it 1.37 each on average. These counts move charge from anions to cations, so they compare only between sites with like neighbours, and to about 0.03 electron. In our tests an imbalance of under 0.2 electron followed the gradient poorly. In a few test crystals an s electron was worth about −19 mm/s of shift, and a p electron +1."]}, "run_times": {"this_property": ["r²SCAN+rVV10 single point with electric field gradients (8 atoms, 196 k-points): 24 s on 4 vCPUs (Intel Xeon).", "r²SCAN+rVV10 single point (8 atoms, 196 k-points): 26 s on 4 vCPUs (Intel Xeon).", "Together these used 3.3 vCPU-minutes."]}}